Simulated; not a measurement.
{"formula": "CaSnO3", "space_group": "Pnma", "property": "relaxed structure and ground state", "method": {"name": "revPBE+D3", "program": "dft", "in_general": "The crystal is relaxed with density functional theory in a plane-wave PAW code, using revPBE+D3, with spin. That is revPBE, a GGA functional, with the D3(BJ) correction for dispersion forces. DFT starts from a learned potential's guess (PET-MAD or PET-OMat) where that lies near the starting structure, and from the starting structure too where the guess goes far. A few collinear magnetic orders are tried wherever a moment survives, and the relaxation keeps the starting symmetry unless such an order lowers it. All this is at 0 K, for perfectly ordered crystals, without zero-point energy, spin–orbit coupling or a Hubbard U."}, "values": {"volume_Å3_per_atom": 12.55, "density_g_per_cm3": 5.47, "formation_energy_eV_per_atom": -2.297, "band_gap_eV": 2.57, "least_direct_gap_eV": 2.69, "magnetic_order": "none"}, "structure": {"cell": {"a": 5.716, "b": 7.934, "c": 5.535}, "sites": [["Ca", "4c", 0.0546, 0.25, 0.4858], ["Sn", "4a", 0, 0, 0], ["O", "4c", 0.4584, 0.25, 0.6084], ["O", "8d", 0.199, 0.5564, 0.695]], "relaxed_in": "revPBE+D3", "starting_structure": "a measured one from the Crystallography Open Database", "before_relaxation": {"space_group": "Pnma", "cell": {"a": 5.681, "b": 7.906, "c": 5.532}, "sites": [["Ca", "4c", 0.0509, 0.25, 0.4869], ["Sn", "4a", 0, 0, 0], ["O", "4c", 0.4615, 0.25, 0.5994], ["O", "8d", 0.2019, 0.5514, 0.6992]]}}, "measured": ["Measured at an unlisted temperature: a = 5.681 Å, b = 7.906 Å and c = 5.532 Å (Vegas et al., Acta Crystallographica B, 1986; COD 9015404). The relaxed volume is 1.0% larger. In the measured cell, the relaxed fractional coordinates put every atom within 0.06 Å of its measured place."], "notes_on_the_results": {"notes": ["Relaxed CaSnO₃: space group Pnma, 20 atoms in the primitive cell, 12.55 Å³ per atom, 5.47 g/cm³", "Neighbours: Ca has 8 O at 2.31 to 2.82 Å [1 more O at 3.33 Å]. Sn has 6 O (4 at 2.08 and 2 at 2.09 Å) [SnO₆ octahedron]. O1 has 2 Sn at 2.09 Å (144° apart) and 2 Ca at 2.31 and 2.41 Å. O2 has 2 Sn at 2.08 Å (146° apart) and 3 Ca (1 at 2.34, 1 at 2.63 and 1 at 2.82 Å). The shortest Ca–Sn distance is 3.23 Å, Ca–Ca 3.87 Å and Sn–Sn 3.97 Å.", "Formation energy: −2.297 eV per atom, from fcc Ca (space group Fm-3m), white Sn (space group I4_1/amd; revPBE+D3 puts this form 96 meV per atom lower than grey Sn) and O₂ molecules.", "Magnetism: no moments survive from a start with parallel spins.", "Band gap (revPBE+D3): 2.57 eV, indirect, from the zone-boundary point k = (0.5, 0, 0.5) to Γ. The least direct gap is 2.69 eV, at Γ. Here k is in the reciprocal axes of the conventional cell."]}, "run_times": {"this_calculation": ["revPBE+D3 single point, 2 runs (20 atoms): 16 s (150 k-points) and 29 s (36 k-points, spin-polarised) on 4 vCPUs.", "revPBE+D3 relaxation (20 atoms, 36 k-points, 6 steps): 20 s on 4 vCPUs (Intel Xeon).", "revPBE+D3 single point with band energies, 2 runs (20 atoms, 36 k-points): 10 s (bands at 8 k-points) and 16 s (bands at 71 k-points) on 4 vCPUs (AMD EPYC).", "s-dftd3, D3 dispersion energies at several volumes (20 atoms): 1 s on 4 vCPUs (Intel Xeon).", "Together these used 6.1 vCPU-minutes."]}}